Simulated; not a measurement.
{"formula": "CaSF", "space_group": "Cmce", "property": "spin–orbit splittings at the band edges", "method": {"name": "r²SCAN with spin–orbit coupling", "program": "dft", "known_error": "In our tests on 11 semiconductors with no atom heavier than tellurium, r²SCAN's split-off energies were typically 5% under the measured ones (in Carrier and Wei, arXiv:cond-mat/0403409), while its gaps are usually too narrow, and its spin splittings have had only one test against measurement (Sakano et al., arXiv:1205.3005)."}, "notes": ["The bands, and so the gap, were made self-consistent with spin–orbit coupling, with no atom moved.", "The crystal has an inversion, which with time reversal keeps every level twofold, so no band's spins are split.", "Coordinates of k are in the reciprocal axes of the conventional cell.", "The remaining notes are on the crystal's structure and ground state.", "The gap in r²SCAN is typically 20 to 30% too narrow, by our tests."], "structure": {"cell": {"a": 12.384, "b": 5.78, "c": 5.768}, "sites": [["Ca", "8d", 0.1505, 0, 0], ["S", "8f", 0, 0.1282, 0.3715], ["F", "8e", 0.25, 0.2635, 0.25]], "relaxed_in": "r²SCAN", "starting_structure": "a calculated one from the Alexandria database"}, "values": {"r²SCAN_gap_without_the_coupling_eV": 1.73, "r²SCAN_gap_with_the_coupling_eV": 1.73, "valence_top_at": "zone-boundary point k = (1, 0, 0)", "conduction_bottom_at": "near k = (0.99, 0.27, 0.24)", "valence_spin_splitting_meV": 0, "valence_spin_splitting_coefficient_α_eV_Å": 0, "conduction_spin_splitting_meV": 0, "conduction_spin_splitting_coefficient_α_eV_Å": 0}, "ground_state": {"method": "r²SCAN", "program": "dft", "energy_above_hull_meV_per_atom": 52, "magnetic_order": "none"}, "notes_on_the_results": {"notes": ["Without the coupling, neither edge is a threefold level that lies clear of the other bands, so no split-off energy is given."]}, "run_times": {"this_property": ["r²SCAN+SOC single point with band energies (12 atoms, 48 k-points, with a search for the band edges over many further k-points): 16 s on 16 vCPUs (AMD EPYC)."]}}